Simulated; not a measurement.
{"formula": "Pb2MnWO6", "space_group": "Fm-3m", "property": "orbital make-up of the electronic states", "method": {"name": "r²SCAN+U (U = 1.7 eV on Mn and 3 eV on W), with Löwdin's projections of the states", "program": "our DFT code", "known_error": "In our tests on eleven compounds of Cr to Ni, VASP's U, which acts on other orbitals than our DFT code's, gave the d states 1 to 9 points more of the valence edge, in one made the lowest empty state another band's, and moved the d states' centre up by up to 0.4 eV and the anion's p down by up to 0.6 in the five where those were compared, while another choice of orbitals often changes a share by 10 to 60% of itself."}, "notes": ["Our DFT code projects the states on free atoms' orbitals, made orthogonal by Löwdin's method, and our own script averages over energy, so counts and shares are approximate.", "A shell's centre is the mean energy of the middle 80% of its filled states, over all its element's atoms, and its marks are the means around their 10% and 90% points. Its count includes its share of the bonds, so a formally empty shell has one too.", "What a shell has below the lowest energy that is counted, as in the 2s bands of N, O and F, is left out, so its count can be short.", "Energies are from the valence-band top, and states are counted down to −12 eV, or −17 for Pb 6s. A shell may have gaps between its marks, so its centre is a mean and needn't be a level. Weight in a distant band can pull a mark far out, and the centre too.", "The U lowers the filled states of the shell that it acts on and raises the empty ones, so these figures depend on its size.", "The shares of the highest filled and the lowest empty state are means over any states that are degenerate with them. Those within 0.3 eV can differ, since a flatter band nearby can outweigh that state.", "The rest of the states lies in shells that aren't named, such as most elements' outer s, or in no orbital, as between the atoms. Most metals' empty p shells aren't projected on, so their neighbours' counts and shares take in part of that weight.", "These states are calculated without spin–orbit coupling, which would split Pb 6p and W 5d.", "The remaining notes are on the crystal's structure and ground state.", "A real form can lie above another if it is made at high pressure or temperature. DFT can also misrank two forms, as r²SCAN puts rutile above anatase, and hcp Co above bcc.", "In our tests on oxides, the gap in r²SCAN with a U missed measured ones by 0.5 eV on average, and was about as often too wide as too narrow.", "With spin–orbit coupling a gap in r²SCAN+U is usually too narrow, so it needn't be nearer the real one than the gap without.", "r²SCAN+U can choose the wrong magnetic order, or give one to a crystal that really has none."], "caution": "The crystal's structure or ground state is in some doubt; see the notes after the results.", "values": {"filled_shells": {"Pb 6s": {"electrons_per_atom": 1.9, "centre_eV": -7.36, "lower_mark_eV": -8.8, "upper_mark_eV": -2.8}, "Pb 6p": {"electrons_per_atom": 0.8, "centre_eV": -4.55, "lower_mark_eV": -6.6, "upper_mark_eV": -2.4}, "Mn 3d": {"electrons_per_atom": 5.2, "centre_eV": -2.1, "lower_mark_eV": -5.2, "upper_mark_eV": -0.1}, "W 5d": {"electrons_per_atom": 3.0, "centre_eV": -5.68, "lower_mark_eV": -7.4, "upper_mark_eV": -3.4}, "O 2p": {"electrons_per_atom": 5.0, "centre_eV": -3.72, "lower_mark_eV": -6.4, "upper_mark_eV": -1.8}}, "shares_within_0.3_eV_of_the_valence_band_top_percent": {"Mn 3d": 60, "O 2p": 31, "W 5d": 3, "the rest": 6}, "shares_within_0.3_eV_of_the_conduction_band_bottom_percent": {"W 5d": 52, "Pb 6p": 30, "O 2p": 10, "Mn 3d": 4, "the rest": 3}, "shares_of_the_highest_filled_state_percent": {"Mn 3d": 60, "O 2p": 33, "W 5d": 1, "the rest": 6}, "shares_of_the_lowest_empty_state_percent": {"Pb 6p": 79, "W 5d": 2, "O 2p": 1, "the rest": 17}}, "structure": {"cell": {"a": 8.101}, "sites": [["Pb", "8c", 0.25, 0.25, 0.25], ["Mn", "4a", 0, 0, 0], ["W", "4b", 0.5, 0.5, 0.5], ["O", "24e", 0.2633, 0, 0]], "relaxed_in": "r²SCAN+U (U = 1.7 eV on Mn and 3 eV on W)", "starting_structure": "a calculated one from the Materials Project"}, "ground_state": {"method": "r²SCAN+U", "program": "our DFT code", "energy_above_hull_meV_per_atom": 44, "magnetic_order": "antiferromagnetic"}, "notes_on_the_results": {"notes": ["The remaining notes are on the crystal's structure and ground state.", "The crystal lies 44 meV per atom above another structure of this formula, one from the Materials Project in space group Pnma."]}, "run_times": {"this_property": ["Our DFT code, r²SCAN+U single point with density of states (20 atoms, 5×5×5 k-mesh, 12×12×12 k-mesh for the density of states, spin-polarised): 71 s on 16 vCPUs (AMD EPYC)."]}}